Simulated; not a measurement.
{"formula": "AgV4S8", "space_group": "Pm", "property": "one free layer's structure and bands, and the energy to peel it off the crystal", "method": {"name": "r²SCAN+rVV10", "program": "dft", "known_error": "Layers with moments or a Hubbard U are all but untested against measurement, and in our tests of r²SCAN+rVV10 on others its exfoliation energies lay within the wide scatter of measurements for three crystals and 35% under the one measurement for a fourth, and of gapless layers only graphene has been compared, whose work function it put 0.3 eV too low."}, "notes": ["The layer is polar, so its work functions are for its lower face and then its upper one, by the heights in its structure.", "The layer's values leave out spin–orbit coupling.", "The free layer keeps the order of spins that it has within the crystal, and no other was tried.", "r²SCAN can give a metal moments that the real one lacks, so the layer's may be false, and so may the bands that it has with them.", "The shortest contact between the crystal's layers is S–S.", "The layer was relaxed with about 14 Å of vacuum between its images, keeping its symmetry, and wasn't tested for distortions or unstable vibrations. Its cell is converged to about 0.3% by its stress, with any steps made between relaxations in fixed cells.", "The space group and the ground state are the bulk crystal's, as are the sizes of the errors in the later notes, though their warnings about the method hold for the layer too.", "The remaining notes are on the crystal's structure and ground state.", "Without a U, r²SCAN+rVV10 can turn an insulating sulfide or selenide with moments into a metal, as r²SCAN did GaV₄S₈ in our tests, though most such metals had no gap in HSE06 either.", "r²SCAN+rVV10 can give a metal moments that are too large, or that the real one lacks, and can choose the wrong order."], "values": {"exfoliation_energy_meV_per_Å2": 26.0, "exfoliation_energy_meV_per_atom": 36, "layer_band_gap_eV": 0.0, "layer_states_at_fermi_level_per_eV_per_atom": 0.17, "layer_work_function_eV": [5.96, 6.04], "layer_step_in_vacuum_level_eV": 0.08, "layer_magnetic_order": "antiferromagnetic", "layer_thickness_between_outermost_nuclei_Å": 10.1, "layer_strain_when_freed_percent": 0.0, "layer_spacing_in_the_crystal_Å": 13.01, "shortest_contact_between_layers_Å": 3.46}, "structure": {"free_layer": {"layer_group_in_its_standard_setting": "pm11", "cell": {"a": 3.195, "b": 11.113, "gamma": 90.0}, "columns": ["element", "x", "y", "height_Å", "moment_within_its_sphere_μB"], "atoms": [["Ag", 0.0, 0.0809, -0.24, 0.01], ["Ag", 0.0, 0.5809, -0.24, -0.01], ["V", 0.0, 0.084, -3.595, 0.83], ["V", 0.0, 0.584, -3.595, -0.83], ["V", 0.5, 0.3401, -3.582, 0.76], ["V", 0.5, 0.8401, -3.582, -0.76], ["V", 0.0, 0.4187, 3.576, 0.67], ["V", 0.0, 0.9187, 3.576, -0.67], ["V", 0.5, 0.1759, 3.582, -0.89], ["V", 0.5, 0.6758, 3.582, 0.89], ["S", 0.0, 0.419, -5.051, -0.02], ["S", 0.0, 0.919, -5.051, 0.02], ["S", 0.5, 0.1702, -5.025, -0.06], ["S", 0.5, 0.6702, -5.025, 0.06], ["S", 0.5, 0.1713, -2.126, -0.05], ["S", 0.5, 0.6713, -2.126, 0.05], ["S", 0.0, 0.418, -2.091, -0.02], ["S", 0.0, 0.918, -2.091, 0.02], ["S", 0.5, 0.3399, 2.082, -0.02], ["S", 0.5, 0.8399, 2.082, 0.02], ["S", 0.0, 0.0889, 2.143, 0.05], ["S", 0.0, 0.5889, 2.143, -0.05], ["S", 0.0, 0.0891, 5.008, 0.05], ["S", 0.0, 0.5891, 5.008, -0.05], ["S", 0.5, 0.3403, 5.051, -0.02], ["S", 0.5, 0.8403, 5.051, 0.02]], "relaxed_in": "r²SCAN+rVV10"}, "bulk_crystal": {"cell": {"a": 5.556, "b": 3.195, "c": 13.135, "beta": 97.98}, "sites": [["Ag", "1a", 0, 0, 0], ["V", "1a", 0.0786, 0, 0.2584], ["V", "1a", 0.228, 0, 0.7065], ["V", "1b", 0.5659, 0.5, 0.2573], ["V", "1b", 0.7135, 0.5, 0.7061], ["S", "1a", 0.372, 0, 0.1425], ["S", "1a", 0.4447, 0, 0.3697], ["S", "1a", 0.8512, 0, 0.597], ["S", "1a", 0.9239, 0, 0.8168], ["S", "1b", 0.3481, 0.5, 0.5938], ["S", "1b", 0.4239, 0.5, 0.8217], ["S", "1b", 0.8667, 0.5, 0.1452], ["S", "1b", 0.9418, 0.5, 0.3677]], "relaxed_in": "r²SCAN+rVV10", "starting_structure": "a guess, made by putting other elements into another crystal's structure, and relaxing or resizing it with learned potentials"}}, "ground_state": {"method": "r²SCAN+rVV10", "program": "dft", "energy_above_hull_meV_per_atom": 21, "magnetic_order": "antiferromagnetic"}, "notes_on_the_results": {"notes": ["The cell given is the layer's magnetic one, with 2 times the area of its chemical cell.", "The remaining notes are on the crystal's structure and ground state.", "Another structure of this formula, one from Alexandria in space group C2/m, lies 9 meV per atom below the crystal."]}, "run_times": {"this_property": ["r²SCAN+rVV10 single point, 11 runs (26 atoms, spin-polarised): from 28 s (85 k-points, cell with vacuum) to 2.4 min (425 k-points) on 16 vCPUs (AMD EPYC), summing to 16 min.", "r²SCAN+rVV10 relaxation in a fixed cell, 3 runs (26 atoms, 85 k-points, spin-polarised, cell with vacuum): from 58 s (4 steps) to 61 s (5 steps) on 16 vCPUs (AMD EPYC), summing to 3.0 min.", "r²SCAN+rVV10 single point with band energies (26 atoms, 85 k-points, bands at 94 k-points, spin-polarised, cell with vacuum): 1.9 min on 16 vCPUs (AMD EPYC).", "Together these used 5.6 vCPU-hours."]}}